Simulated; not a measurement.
{"material": "amorphous Sn₆₃Al₃₇ oxide", "family": "amorphous oxide semiconductors", "design": {"base": "Sn", "second": "Al", "second_percent": 37, "third": null, "third_percent": 0, "fourth": null, "fourth_percent": 0}, "nominal_atomic_percent": {"Al": 13.14, "O": 64.48, "Sn": 22.38}, "method": "One cell of this glass, which learned potentials quenched from the melt and DFT then relaxed. One cell's values scatter about the glass's. Springs kept the hot anions from pairing. So fast a quench leaves more disorder than a real glass has, and the composition may really crystallise or unmix. VASP then calculated the cells in r²SCAN+rVV10 at one k-point, without spin. A cell counts as relaxed if no force is over 0.15 eV/Å. A learned potential proposes how the ions follow a strain or a field, and directions in which it slides are pinned. That can leave one cell's modulus a fifth too high. The moduli are Voigt's averages, an upper bound. Neighbours are counted within 1.32 times the cation's usual distance to its three nearest anions, and their means are over the cations. The mean bond length averages each kind of bond's median. The formation energy is from the elements' crystals and molecules, whose runs had their own cutoff and k-meshes, with no correction. The electrons' responses are plain r²SCAN's. The spectrum is of independent electrons on a finer mesh, with the empty bands raised by HSE06's shift. Tauc's line is fitted where α is 30,000 to 200,000 per cm, and no gap is given where it ends well below the cells' lowest transitions. The index is at 633 nm, from ε∞ in a finite field, with that spectrum's dispersion.", "check_against_measurements": {"summary": "Against measurements on dense films and bulk glasses of oxides and oxynitrides, this method's mean error, and its root-mean-square error in a change, were: density 1% low and 5% (45 cases); Young's modulus 18% low and 21% (29 cases); index 1% high and 3% (34 cases); dielectric constant κ 3% low and 37% (76 cases); Tauc gap 13% low and 23% (31 cases, and 1 with no value). Over amorphous materials of all sorts, they were 1% high and 2% for 50 bond lengths, and 1% high and 13% for 53 coordination numbers. No formation energy or thermal conductivity was compared.", "properties": {"density": {"bar": "met", "least_change_taken_as_resolved": "12%"}, "Young's modulus": {"bar": "missed, with an error in a change of 21% (23% among films), against a bar of 11% and 64% for predicting no change", "least_change_taken_as_resolved": "26%"}, "refractive index": {"bar": "missed, with an error in a change of 4.1% among films, against a bar of 3.5% and 19% for predicting no change", "least_change_taken_as_resolved": "7%"}, "dielectric constant κ": {"bar": "missed, with an error in a change of 37% (45% among films), against a bar of 15% and 90% for predicting no change", "least_change_taken_as_resolved": "57%"}, "mean bond length": {"bar": "missed, with an error in a change of 2.7% among films, against a bar of 2% and 22% for predicting no change", "least_change_taken_as_resolved": "4%"}, "mean coordination number": {"bar": "missed, with an error in a change of 13% (15% among films), against a bar of 10% and 69% for predicting no change", "least_change_taken_as_resolved": "17%"}}}, "atoms_in_the_cell": {"Al": 14, "O": 67, "Sn": 23}, "density_g_per_cm3": 5.218, "youngs_modulus_gpa": 106.987, "mean_coordination": 5.378, "mean_bond_length_angstrom": 1.98, "formation_energy_ev_per_atom": -2.18, "static_dielectric_constant": 11.795, "refractive_index": 1.91, "tauc_gap_ev": 2.73, "bulk_modulus_gpa": 85.517, "shear_modulus_gpa": 41.42, "electronic_dielectric_constant": 3.504, "hse06_gap_between_levels_at_gamma_ev": 2.603, "failures": [], "structure_from_the_learned_potential": {"cubic_cell_side_angstrom": 11.02, "positions_angstrom": {"Al": [[2.734, 0.974, 5.404], [4.221, 0.999, 2.37], [10.973, 10.748, 5.385], [5.845, 5.182, 0.168], [10.61, 6.45, 9.584], [3.882, 9.616, 9.45], [4.63, 1.028, 7.873], [6.414, 7.523, 6.655], [5.109, 2.291, 4.941], [4.891, 6.795, 8.763], [9.614, 9.917, 3.118], [5.94, 8.003, 3.786], [7.462, 5.888, 8.92], [6.504, 10.826, 3.83]], "O": [[9.109, 6.597, 8.607], [4.614, 7.368, 7.082], [10.073, 6.953, 5.828], [1.4, 8.488, 2.881], [10.864, 3.728, 5.025], [3.926, 9.875, 0.263], [7.944, 10.274, 2.879], [5.536, 1.991, 9.25], [6.587, 7.571, 8.684], [8.013, 1.742, 1.736], [9.725, 0.91, 5.374], [8.203, 3.516, 6.538], [0.9, 1.668, 0.483], [2.725, 10.995, 2.37], [1.357, 6.6, 0.178], [3.707, 1.515, 0.672], [4.339, 4.164, 0.243], [0.511, 7.258, 8.264], [7.01, 9.033, 0.135], [6.995, 5.828, 7.139], [6.065, 9.431, 4.727], [2.587, 9.043, 8.308], [0.085, 9.903, 6.997], [5.682, 5.355, 9.404], [1.207, 1.539, 6.439], [6.706, 1.476, 4.321], [3.303, 2.586, 8.152], [5.804, 3.932, 4.648], [1.655, 10.712, 4.831], [4.329, 8.362, 2.968], [4.621, 6.398, 0.885], [6.539, 6.834, 4.936], [4.143, 0.446, 4.296], [0.999, 9.669, 0.017], [9.767, 8.421, 2.191], [7.742, 8.778, 6.905], [6.658, 7.651, 2.2], [9.134, 5.693, 1.775], [5.274, 10.349, 8.512], [7.5, 6.114, 10.838], [10.023, 7.555, 10.868], [2.2, 5.417, 6.382], [10.275, 9.309, 4.614], [0.427, 6.094, 3.252], [5.71, 1.908, 6.733], [8.815, 1.526, 7.971], [0.3, 0.923, 9.039], [2.933, 0.288, 9.472], [10.476, 4.786, 10.253], [3.323, 2.657, 5.361], [0.233, 3.496, 7.832], [9.556, 2.333, 10.585], [2.145, 8.079, 5.413], [5.69, 10.969, 2.119], [9.146, 9.525, 8.913], [8.227, 4.244, 3.82], [4.536, 8.045, 9.953], [3.192, 6.105, 8.902], [6.887, 4.042, 1.137], [9.424, 10.832, 0.497], [10.168, 3.427, 1.817], [7.409, 0.287, 9.931], [4.842, 2.528, 2.935], [2.083, 3.813, 10.237], [7.897, 4.083, 9.327], [10.707, 0.228, 2.886], [3.376, 0.223, 6.879]], "Sn": [[9.731, 8.167, 7.389], [7.135, 2.651, 8.101], [7.386, 10.954, 0.967], [2.228, 0.108, 0.442], [10.161, 1.466, 1.506], [2.978, 5.625, 10.822], [0.394, 7.59, 4.522], [8.779, 4.274, 0.283], [1.641, 10.843, 7.904], [5.061, 8.364, 0.922], [0.493, 8.136, 1.109], [2.413, 7.21, 7.309], [8.364, 7.442, 1.079], [3.829, 2.669, 10.101], [6.8, 2.975, 2.889], [0.344, 2.952, 9.819], [10.154, 4.65, 3.385], [7.082, 9.489, 8.87], [2.903, 9.543, 3.785], [2.089, 3.516, 6.772], [7.249, 4.949, 5.43], [9.445, 0.397, 9.54], [10.012, 2.519, 6.405]]}}, "structure_relaxed_by_dft": {"cubic_cell_side_angstrom": 10.998, "positions_angstrom": {"Al": [[2.737, 0.97, 5.388], [4.208, 1.007, 2.376], [10.956, 10.734, 5.381], [5.836, 5.175, 0.171], [10.585, 6.442, 9.553], [3.876, 9.605, 9.426], [4.618, 1.028, 7.858], [6.399, 7.503, 6.643], [5.097, 2.289, 4.927], [4.879, 6.778, 8.752], [9.583, 9.89, 3.132], [5.917, 7.974, 3.775], [7.452, 5.868, 8.899], [6.473, 10.802, 3.828]], "O": [[9.089, 6.58, 8.574], [4.597, 7.349, 7.07], [10.027, 6.912, 5.788], [1.389, 8.471, 2.857], [10.881, 3.686, 5.014], [3.89, 9.84, 0.264], [7.916, 10.251, 2.881], [5.519, 1.991, 9.232], [6.58, 7.548, 8.647], [7.998, 1.745, 1.73], [9.688, 0.901, 5.359], [8.19, 3.507, 6.523], [0.901, 1.666, 0.488], [2.719, 10.966, 2.37], [1.348, 6.6, 0.178], [3.704, 1.52, 0.68], [4.336, 4.154, 0.248], [0.506, 7.245, 8.23], [6.998, 9.016, 0.133], [6.965, 5.8, 7.129], [6.022, 9.404, 4.719], [2.574, 9.032, 8.302], [0.076, 9.885, 6.992], [5.664, 5.333, 9.381], [1.199, 1.508, 6.43], [6.698, 1.471, 4.311], [3.288, 2.603, 8.129], [5.807, 3.931, 4.638], [1.655, 10.689, 4.816], [4.31, 8.334, 2.955], [4.609, 6.395, 0.879], [6.53, 6.816, 4.925], [4.149, 0.467, 4.282], [0.985, 9.674, 10.987], [9.744, 8.401, 2.199], [7.727, 8.764, 6.871], [6.646, 7.63, 2.2], [9.129, 5.68, 1.776], [5.266, 10.336, 8.49], [7.477, 6.108, 10.812], [9.99, 7.551, 10.831], [2.183, 5.42, 6.371], [10.262, 9.284, 4.619], [0.479, 6.053, 3.263], [5.697, 1.911, 6.715], [8.79, 1.517, 7.961], [0.304, 0.922, 9.028], [2.943, 0.306, 9.446], [10.452, 4.784, 10.229], [3.31, 2.659, 5.343], [0.226, 3.485, 7.816], [9.533, 2.327, 10.568], [2.139, 8.072, 5.402], [5.668, 10.939, 2.11], [9.123, 9.491, 8.901], [8.241, 4.228, 3.823], [4.562, 8.049, 9.925], [3.178, 6.111, 8.907], [6.875, 4.045, 1.145], [9.407, 10.799, 0.5], [10.168, 3.412, 1.827], [7.388, 0.294, 9.91], [4.839, 2.538, 2.92], [2.073, 3.807, 10.23], [7.878, 4.07, 9.315], [10.682, 0.215, 2.89], [3.378, 0.218, 6.859]], "Sn": [[9.709, 8.15, 7.356], [7.116, 2.649, 8.082], [7.372, 10.936, 0.964], [2.229, 0.117, 0.441], [10.146, 1.455, 1.511], [2.962, 5.606, 10.82], [0.396, 7.565, 4.506], [8.766, 4.255, 0.287], [1.638, 10.83, 7.887], [5.06, 8.356, 0.922], [0.477, 8.146, 1.083], [2.412, 7.201, 7.301], [8.348, 7.422, 1.08], [3.815, 2.665, 10.08], [6.795, 2.976, 2.891], [0.337, 2.95, 9.798], [10.165, 4.634, 3.384], [7.064, 9.464, 8.859], [2.888, 9.508, 3.773], [2.065, 3.514, 6.738], [7.253, 4.947, 5.416], [9.43, 0.382, 9.521], [9.986, 2.503, 6.397]]}}, "run_times": ["melt and quench on the learned potential PET-MAD-S 1.6 (with VASP's single points, to correct its pressure), 6 runs (96 to 104 atoms): 1,956 to 4,177 s each on 16 vCPUs (AMD EPYC, Intel Xeon).", "r²SCAN+rVV10 relaxation in VASP, 6 runs (96 to 104 atoms): 373 to 700 s each on 16 vCPUs (AMD EPYC, Intel Xeon).", "r²SCAN response to a field in VASP, 4 runs (96 to 104 atoms): 1,517 to 3,248 s each on 16 vCPUs (AMD EPYC).", "r²SCAN response to a field in VASP (again, by damped steps, as the Born charges had missed their sum rule) (104 atoms): 6,571 s on 16 vCPUs (AMD EPYC).", "r²SCAN+rVV10 force constants in VASP, 4 runs (96 to 104 atoms): 606 to 1,045 s each on 16 vCPUs (AMD EPYC, Intel Xeon).", "r²SCAN+rVV10 elastic constants in VASP, 6 runs (96 to 104 atoms): 1,143 to 2,423 s each on 16 vCPUs (AMD EPYC).", "HSE06 levels in VASP, 4 runs (96 to 104 atoms): 245 to 522 s each on 16 vCPUs (AMD EPYC).", "r²SCAN optical spectrum in VASP, 4 runs (96 to 104 atoms): 859 to 3,883 s each on 16 vCPUs (AMD EPYC, Intel Xeon)."]}